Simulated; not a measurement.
{"formula": "Ca5Sn4", "space_group": "C2/m", "property": "Mössbauer parameters", "of": {"nucleus": "119Sn"}, "method": {"name": "r²SCAN", "program": "dft", "known_error": "In our tests its isomer shifts missed 27 measured ones by 0.12 mm/s on average, and its splittings were typically a quarter off, and too large for tin(II)."}, "notes": ["The parameters are for atoms at rest. Velocities are for the γ ray of 23.87 keV. The splitting has the sign of eQVzz, for the excited level's tabulated quadrupole moment Q of −132 mb (Stone, IAEA, INDC(NDS)-0833, 2021). A site's number counts its element's sites in the structure's order.", "The isomer shift is against CaSnO₃ or SnO₂, from the density at the nucleus by a straight line that is fitted to the measured shifts of 27 sites. How well it ranks similar crystals hasn't been tested.", "Spin–orbit coupling is left out, which can move the gradients at and beside Sn. In our tests it moved some heavy elements' by next to nothing, and Bi's in Bi₂Se₃ by over half."], "values": {"sites": {"Sn1": {"isomer_shift_mm_per_s": 1.98, "quadrupole_splitting_mm_per_s": 1.56, "Vzz_1e21_V_per_m2": -17.7, "asymmetry": 0.63, "Vzz_axis": "along b"}, "Sn2": {"isomer_shift_mm_per_s": 1.9, "quadrupole_splitting_mm_per_s": -1.5, "Vzz_1e21_V_per_m2": 17.2, "asymmetry": 0.58, "Vzz_axis": "towards a neighbouring Sn"}}, "mean_isomer_shift_mm_per_s": 1.94}, "structure": {"cell": {"a": 11.394, "b": 4.889, "c": 10.759, "beta": 111.93}, "sites": [["Ca", "2a", 0, 0, 0], ["Ca", "4i", 0.0923, 0, 0.3903], ["Ca", "4i", 0.2439, 0, 0.828], ["Sn", "4i", 0.3749, 0, 0.3889], ["Sn", "4i", 0.4506, 0, 0.1583]], "relaxed_in": "r²SCAN", "starting_structure": "a calculated one from the Alexandria database"}, "ground_state": {"method": "r²SCAN", "program": "dft", "energy_above_hull_meV_per_atom": 23, "magnetic_order": "none"}, "notes_on_the_results": {"notes": ["By Löwdin's projections, Sn1's valence shell holds 1.44 s and 3.20 p electrons, of which the p orbital along the axis of Vzz holds 1.28 electrons, and the two across it 0.96 each on average; Sn2's valence shell holds 1.44 s and 3.44 p electrons, of which the p orbital along the axis of Vzz holds 0.90 electrons, and the two across it 1.27 each on average. These counts move charge from anions to cations, so they compare only between sites with like neighbours, and to about 0.03 electron. In our tests such counts followed large changes of a gradient, but not always those of about 10%. In a few test crystals an s electron was worth about +3.6 mm/s of shift, and a p electron −0.4."]}, "run_times": {"this_property": ["r²SCAN single point with electric field gradients, 2 runs (9 atoms): 22 s (675 k-points) and 33 s (1,512 k-points) on 16 vCPUs.", "r²SCAN single point (9 atoms, 320 k-points): 13 s on 16 vCPUs (AMD EPYC).", "Together these used 18 vCPU-minutes."]}}